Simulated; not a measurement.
{"formula": "MnWO4", "space_group": "P2/c", "property": "the optical frequencies, with the atoms that move in each", "method": {"name": "lattice dynamics at Γ, starting from the crystal as relaxed in HSE06+D3", "program": "our DFT code", "run_in": "HSE06+D3", "as_run": ["Our DFT code calculated the vibrations at Γ by perturbation theory in HSE06+D3, for the relaxed crystal, in its magnetic order. The force constants come from a coarser k-mesh than usual, on which soft polar vibrations come out too soft."], "in_general": "The harmonic frequencies at the zone centre of the primitive cell are calculated in the ground state's own method and magnetic order, for a metal or an insulator. They leave out the longitudinal shift, anharmonicity and the rest of the zone, so they can't show that a crystal is stable. Against 15 or more crystals' measurements, r²SCAN's and HSE06's highest frequency was typically 2 or 3% off, more if soft. Our DFT code gives the force constants, or VASP the forces on displaced atoms, from which our own scripts take them. The scripts impose the crystal's symmetry and the acoustic sum rule, and find the modes."}, "notes": ["Our DFT code calculated the vibrations at Γ by perturbation theory in HSE06+D3, for the relaxed crystal, in its magnetic order. The force constants come from a coarser k-mesh than usual, on which soft polar vibrations come out too soft."], "caution": "Some of these results are doubtful; see the notes after them.", "structure": {"cell": {"a": 4.782, "b": 5.72, "c": 4.955, "beta": 91.09}, "sites": [["Mn", "2e", 0, 0.1831, 0.25], ["W", "2f", 0.5, 0.6804, 0.25], ["O", "4g", 0.2486, 0.1254, 0.6048], ["O", "4g", 0.2887, 0.3977, 0.0574]], "relaxed_in": "HSE06+D3", "starting_structure": "a measured one from the Crystallography Open Database"}, "values": {"lowest_optical_vibration_at_Γ_in_cm⁻¹": 92, "highest_vibration_at_Γ_without_the_longitudinal_shift_in_cm⁻¹": 911}, "notes_on_the_results": {"notes": ["Optical vibrations at Γ in cm⁻¹, each with the element that has the largest share of its kinetic energy: 92 (81% W), 134 (51% W), 148 (49% O), 168 (64% Mn), 170 (83% O), 177 (81% Mn), 184 (72% Mn), 201 (71% Mn), 217 (58% Mn), 246 (79% O), 268 (95% O), 278 (83% O), 286 (35% O), 291 (52% O), 304 (83% O), 317 (99% O), 337 (99% O), 348 (86% O), 370 (89% O), 411 (97% O), 429 (99% O), 460 (97% O), 508 (96% O), 523 (98% O), 561 (99% O), 565 (90% O), 678 (95% O), 683 (97% O), 716 (97% O), 780 (89% O), 792 (91% O), 887 (99% O), 911 (96% O). In a polar crystal these are the transverse frequencies.", "Each element's frequency in cm⁻¹, if one of its atoms moved in every primitive cell, all in step, with the other atoms held, as a root mean square over sites and directions: Mn 200, W 261 and O 523. The root mean square of all the frequencies at Γ, with the three acoustic ones as zero, is 448 cm⁻¹."], "on_the_method": {"caveats": ["D3's coefficients change steeply with this crystal's size, which may have given it a false cell, energy, modulus or magnetic order."]}}, "run_times": {"this_calculation": ["Our DFT code, HSE06+D3 DFPT Γ-point phonons with their ground state (24 atoms, 18 k-points, spin-polarised): 35 min on 32 vCPUs (AMD EPYC)."]}}